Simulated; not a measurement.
{"formula": "Sc4CS", "space_group": "Imma", "property": "relaxed structure and formation energy", "method": {"name": "r²SCAN", "program": "dft", "known_error": "On alloys and other crystals with few anions or none in our tests, it missed measured formation enthalpies by 0.05 eV per atom and volumes by 1.5% on average. Its competing phases and elements may have used any of our builds. Put on one zero, their energies agreed within 0.13 meV per atom in nine of ten, but about one magnetic run in fifty ended in another state."}, "notes": ["A learned potential took the relaxation's first steps, and DFT finished it. No distortion of lower symmetry was looked for, except any that an order of spins or orbitals brings, so the crystal may be unstable against one.", "The hull is built from a list of measured and predicted phases of these elements, in the same method. Most of those were relaxed by a learned potential and then loosely by DFT, which in a few left the potential's cell as it was.", "In our tests the cohesive energies of 22 transition metals missed by 0.4 eV per atom on average, and a compound carries its elements' errors in proportion.", "The states at the Fermi level are averaged over about 0.1 eV.", "A label such as Sc1 counts that element's sites, in the structure's order.", "The formation energy is relative to hcp Sc (ferromagnetic in r²SCAN, unlike the real metal; the moments lower that metal by about 40 meV per Sc atom), graphite and orthorhombic S₈.", "Our list of phases has no other structure of this formula, so none was compared."], "values": {"formation_energy_eV_per_atom": -0.989, "energy_above_hull_meV_per_atom": 51, "cohesive_energy_eV_per_atom": 5.44, "band_gap_eV": 0.0, "states_at_fermi_level_per_eV_per_atom": 0.63, "unenhanced_sommerfeld_coefficient_mJ_per_K2_per_mol_of_atoms": 1.49, "density_g_per_cm3": 3.19, "volume_Å3_per_atom": 19.4, "magnetic_order": "none", "dimensions_of_bonding": 3, "is_polar": false, "nearest_neighbours_Å": {"Sc–C": 2.27, "Sc–S": 2.51}, "neighbours": {"Sc1": "2 C at 2.31 Å, 1 S at 2.52 Å and 9 Sc at 3.09 to 3.57 Å", "Sc2": "1 C at 2.27 Å, 2 S at 2.51 Å and 10 Sc at 3.14 to 3.58 Å", "C": "6 Sc (2 at 2.27 and 4 at 2.31 Å) [CSc₆ octahedron, angles 84 to 96°]", "S": "6 Sc (4 at 2.51 and 2 at 2.52 Å) [SSc₆ octahedron, angles 83 to 97°]"}, "lowest_mixture_of_other_formulas": [{"formula": "Sc6C3S2", "space_group": "C2/m", "share_of_atoms": 0.458, "formation_energy_eV_per_atom": -1.3, "structure_is_from": "Alexandria"}, {"formula": "Sc", "share_of_atoms": 0.292}, {"formula": "Sc3CS2", "space_group": "C2/m", "share_of_atoms": 0.25, "formation_energy_eV_per_atom": -1.777, "structure_is_by_analogy": true}], "energy_above_that_mixture_meV_per_atom": 51}, "structure": {"cell": {"a": 6.838, "b": 6.996, "c": 9.73}, "sites": [["Sc", "8h", 0, 0.029, 0.2586], ["Sc", "8i", 0.2382, 0.25, 0.4836], ["C", "4c", 0.25, 0.25, 0.25], ["S", "4a", 0, 0, 0]], "relaxed_in": "r²SCAN", "before_relaxation": {"source": "a calculated one from the Alexandria database", "space_group": "Imma", "cell": {"a": 6.843, "b": 7.015, "c": 9.738}, "sites": [["Sc", "8h", 0, 0.029, 0.2588], ["Sc", "8i", 0.2378, 0.25, 0.4839], ["C", "4c", 0.25, 0.25, 0.25], ["S", "4a", 0, 0, 0]]}}, "notes_on_the_results": {"notes": ["Through its 2 C and 1 S, Sc1 shares edges with 3 Sc, and corners with 9 Sc (Sc–C/S–Sc 86 to 180°). Through its 1 C and 2 S, Sc2 shares edges with 3 Sc, and corners with 9 Sc (Sc–C/S–Sc 86 to 180°).", "The relaxed crystal is itself among the listed phases, one from Alexandria.", "No lower state came from starting with parallel or opposed spins."]}, "run_times": {"relaxation_and_ground_state": ["The learned potential PET-MAD, first guess at the structure, which DFT may not use (12 atoms): 10 s on 4 vCPUs (AMD EPYC).", "r²SCAN single point, 2 runs (12 atoms): 11 s (192 k-points, light settings) and 16 s (48 k-points, spin-polarised) on 4 vCPUs (AMD EPYC).", "r²SCAN single point, 9 runs: from 9 s (12 atoms, 400 k-points) to 25 s (12 atoms, 192 k-points, spin-polarised, light settings) on 16 vCPUs (AMD EPYC), summing to 2.2 min.", "r²SCAN relaxation (12 atoms, 192 k-points, 5 steps): 11 s on 16 vCPUs (AMD EPYC).", "r²SCAN single point with band energies (12 atoms, 192 k-points, bands at 176 k-points): 15 s on 16 vCPUs (AMD EPYC).", "Together these used 45 vCPU-minutes."]}}